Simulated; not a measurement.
{"formula": "Nb2Fe3Sn", "space_group": "P6_3/mmc", "property": "Mössbauer parameters", "of": {"nucleus": "119Sn"}, "method": {"name": "r²SCAN", "program": "dft", "known_error": "In our tests its isomer shifts missed 27 measured ones by 0.12 mm/s on average, and its splittings were typically a quarter off, and too large for tin(II)."}, "notes": ["The parameters are for atoms at rest. Velocities are for the γ ray of 23.87 keV. The splitting has the sign of eQVzz, for the excited level's tabulated quadrupole moment Q of −132 mb (Stone, IAEA, INDC(NDS)-0833, 2021).", "The hyperfine field rests on the calculated magnetic order, leaves out its orbital and dipolar parts, and isn't given as a value. At Sb in Pd₂MnSb it was 15% too large (Phys. Rev. C 13, OSTI 7362589).", "The isomer shift is against CaSnO₃ or SnO₂, from the density at the nucleus by a straight line that is fitted to the measured shifts of 27 sites. How well it ranks similar crystals hasn't been tested.", "Spin–orbit coupling is left out, which can move the gradients at and beside Sn. In our tests it moved some heavy elements' by next to nothing, and Bi's in Bi₂Se₃ by over half.", "The gradients are those of the magnetic state, whose order, uneven filling of the orbitals or slight distortion can give a site a gradient or an asymmetry that the structure's symmetry forbids.", "The remaining notes are on the crystal's structure and ground state.", "r²SCAN puts the magnetic metals Cr, Fe and Co too low in energy beside many of their compounds, so one that has been made can seem unstable, most of all where that element is among its competing phases.", "r²SCAN can give a metal moments that are too large, or that the real one lacks, and can choose the wrong order."], "structure": {"cell": {"a": 4.978, "c": 8.506}, "sites": [["Nb", "4f", "1/3", "2/3", 0.0657], ["Fe", "6h", 0.8243, 0.6486, 0.25], ["Sn", "2a", 0, 0, 0]], "relaxed_in": "r²SCAN", "starting_structure": "a calculated one from the Alexandria database"}, "values": {"sites": {"Sn": {"isomer_shift_mm_per_s": 1.39, "quadrupole_splitting_mm_per_s": 0.19, "Vzz_1e21_V_per_m2": -2.25, "asymmetry": 0, "Vzz_axis": "along c", "contact_hyperfine_field_T": null}}}, "ground_state": {"method": "r²SCAN", "program": "dft", "energy_above_hull_meV_per_atom": 58, "magnetic_order": "antiferromagnetic"}, "notes_on_the_results": {"notes": ["At Sn the calculation gives a contact hyperfine field of zero.", "By Löwdin's projections, Sn's valence shell holds 1.30 s and 3.32 p electrons, of which the p orbital along the axis of Vzz holds 1.14 electrons, and the two across it 1.09 each on average. These counts move charge from anions to cations, so they compare only between sites with like neighbours, and to about 0.03 electron. In our tests an imbalance of under 0.2 electron followed the gradient poorly. In a few test crystals an s electron was worth about +3.6 mm/s of shift, and a p electron −0.4."]}, "run_times": {"this_property": ["r²SCAN single point with electric field gradients, 2 runs (12 atoms, spin-polarised): 36 s (600 k-points) and 75 s (1,352 k-points) on 16 vCPUs (AMD EPYC).", "r²SCAN single point (12 atoms, 600 k-points, spin-polarised): 42 s on 16 vCPUs (AMD EPYC).", "Together these used 41 vCPU-minutes."]}}